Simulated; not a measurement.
{"formula": "C6H12CuN6O10", "space_group": "P-1", "property": "relaxed structure and formation energy", "method": {"name": "r²SCAN+rVV10", "program": "dft", "known_error": "On molecular and organic crystals with hydrogen in our tests, none with a Hubbard U, it put 14 formation energies 0.1 eV per atom below their measured enthalpies, and made volumes 5% too small, on average. Its competing phases and elements may have used any of our builds. Put on one zero, their energies agreed within 0.13 meV per atom in nine of ten, but about one magnetic run in fifty ended in another state."}, "notes": ["The hull is built from a list of measured and predicted phases of these elements, in the same method. Most of those were relaxed by a learned potential and then loosely by DFT, which in a few left the potential's cell as it was.", "In our tests the cohesive energies of 22 transition metals missed by 0.4 eV per atom on average, and a compound carries its elements' errors in proportion.", "The formation energy leaves out zero-point energy, which matters with so much hydrogen, and in our tests those of compounds rich in N–H bonds lay 0.06 to 0.19 eV per atom below their measured enthalpies.", "The cohesive energy is relative to free atoms, and not to free molecules.", "An organic compound can lie far above the hull and still keep, since its bonds change only over high barriers.", "The groups are judged by their atoms' distances, and leave out bonds to metals.", "A label such as C1 counts that element's sites, in the structure's order.", "The formation energy is relative to fcc Cu, graphite, O₂ molecules, N₂ molecules and H₂ molecules.", "Our list of phases has no other structure of this formula, so none was compared.", "r²SCAN binds monovalent Cu in oxides too weakly against divalent Cu and the metal, by about 0.1 eV for each Cu atom in our test against measurement. So it makes Cu₂O unstable against CuO and Cu, though the real one is stable.", "Without a U, the gap in r²SCAN+rVV10 of a compound with moments on an open d shell can be several times too narrow.", "r²SCAN+rVV10 can choose the wrong magnetic order, or give one to a crystal that really has none."], "caution": "Some of these results are doubtful; see the notes after them.", "values": {"formation_energy_eV_per_atom": -0.526, "energy_above_hull_meV_per_atom": 312, "cohesive_energy_eV_per_atom": 4.4, "band_gap_eV": 1.48, "gap_is_direct": true, "least_direct_gap_eV": 1.48, "density_g_per_cm3": 2.09, "volume_Å3_per_atom": 8.89, "magnetic_order": "ferromagnetic", "kind_of_order_is_decided_in_this_method": false, "net_moment_μB_per_formula_unit": 1.0, "covalent_groups_of_non_metals_per_formula_unit": {"C3H6N2O2": 2, "NO3": 2}, "dimensions_of_bonding": 0, "is_polar": false, "nearest_neighbours_Å": {"N–H": 1.01, "C–H": 1.09, "O–N": 1.23, "C–O": 1.26, "Cu–O": 1.92}, "neighbours": {"Cu": "6 O (2 at 1.92, 2 at 1.97 and 2 at 2.38 Å) [CuO₆ octahedron, uneven bonds, angles 86 to 94°]", "C1 and C3": "1 O at 1.26 to 1.27 Å, 1 N at 1.31 Å (O–C–N 120 to 122°) and 1 C at 1.50 to 1.51 Å", "C2": "2 H at 1.09 and 1.10 Å (110° apart) and 2 C at 1.50 and 1.51 Å (C–C–C 112°)", "O1 and O2": "1 C at 1.26 to 1.27 Å and 1 Cu at 1.92 to 1.97 Å (C–O–Cu 122 to 125°)", "O3": "1 N at 1.26 Å and 1 Cu at 2.38 Å (N–O–Cu 118°)", "O4 and O5": "1 N at 1.23 to 1.27 Å", "N1 and N3": "2 H at 1.01 to 1.02 Å (119 to 121° apart) and 1 C at 1.31 Å", "N2": "3 O (1 at 1.23, 1 at 1.26 and 1 at 1.27 Å)", "H1 and H4": "1 C at 1.09 to 1.10 Å", "H2 and H6": "1 N at 1.02 Å, facing 1 O at 1.90 to 1.97 Å (N–H···O 162 to 170°)", "H3 and H5": "1 N at 1.01 to 1.02 Å, facing 1 O at 2.00 to 2.04 Å (N–H···O 159 to 164°)"}, "lowest_mixture_of_other_formulas": [{"formula": "NH4HCO3", "space_group": "Pccn", "share_of_atoms": 0.476, "formation_energy_eV_per_atom": -0.965, "structure_is_from": "the Materials Project"}, {"formula": "C3H3O3N3", "space_group": "C2/c", "share_of_atoms": 0.419, "formation_energy_eV_per_atom": -0.711, "structure_is_from": "the Materials Project"}, {"formula": "CO2", "space_group": "Pa-3", "share_of_atoms": 0.057, "formation_energy_eV_per_atom": -1.384, "structure_is_from": "the Materials Project"}, {"formula": "Cu", "share_of_atoms": 0.029}, {"formula": "N2", "space_group": "P4_2/mnm", "share_of_atoms": 0.019, "formation_energy_eV_per_atom": -0.047, "structure_is_from": "the Materials Project"}], "energy_above_that_mixture_meV_per_atom": 312}, "measured": ["Measured at 120 K: a = 6.851 Å, b = 7.070 Å, c = 7.461 Å, α = 89.66°, β = 69.49° and γ = 73.48° (Acta Crystallographica E, 2006; COD 2210955). The relaxed volume is 3.6% smaller. In the measured cell, the relaxed fractional coordinates put every atom but H within 0.08 Å of its measured place, and every H within 0.21 Å. A measured place of H is often rough, above all where it was found with X-rays, which hardly see H and put it too near the atom that it is bonded to.", "Measured: volume 9.22 Å³/atom (120 K, diffraction)."], "structure": {"cell": {"a": 6.752, "b": 6.949, "c": 7.415, "alpha": 89.65, "beta": 69.62, "gamma": 73.5}, "sites": [["Cu", "1a", 0, 0, 0], ["C", "2i", 0.0575, 0.655, 0.2066], ["C", "2i", 0.1259, 0.7723, 0.3319], ["C", "2i", 0.2839, 0.8805, 0.2139], ["O", "2i", 0.0379, 0.2561, 0.9028], ["O", "2i", 0.2428, 0.9853, 0.0838], ["O", "2i", 0.2538, 0.8229, 0.696], ["O", "2i", 0.3943, 0.3308, 0.4504], ["O", "2i", 0.4278, 0.5875, 0.8298], ["N", "2i", 0.0897, 0.4616, 0.2241], ["N", "2i", 0.428, 0.6915, 0.6945], ["N", "2i", 0.4614, 0.8709, 0.252], ["H", "2i", 0.0275, 0.1121, 0.5811], ["H", "2i", 0.0524, 0.3775, 0.1358], ["H", "2i", 0.1816, 0.3947, 0.3034], ["H", "2i", 0.194, 0.6777, 0.4263], ["H", "2i", 0.4285, 0.065, 0.8369], ["H", "2i", 0.5014, 0.7905, 0.3568]], "relaxed_in": "r²SCAN+rVV10", "before_relaxation": {"source": "a measured one from the Crystallography Open Database", "space_group": "P-1", "cell": {"a": 6.851, "b": 7.07, "c": 7.461, "alpha": 89.66, "beta": 69.49, "gamma": 73.48}, "sites": [["Cu", "1a", 0, 0, 0], ["C", "2i", 0.0589, 0.6576, 0.2034], ["C", "2i", 0.1291, 0.771, 0.3287], ["C", "2i", 0.2834, 0.8793, 0.2109], ["O", "2i", 0.036, 0.2532, 0.904], ["O", "2i", 0.2384, 0.9871, 0.0862], ["O", "2i", 0.2568, 0.8283, 0.6957], ["O", "2i", 0.3967, 0.3275, 0.4517], ["O", "2i", 0.429, 0.5973, 0.8284], ["N", "2i", 0.0907, 0.4671, 0.2192], ["N", "2i", 0.4294, 0.6977, 0.693], ["N", "2i", 0.4614, 0.8656, 0.2448], ["H", "2i", 0.0017, 0.1322, 0.5772], ["H", "2i", 0.0561, 0.3945, 0.143], ["H", "2i", 0.176, 0.4101, 0.285], ["H", "2i", 0.2019, 0.6773, 0.4015], ["H", "2i", 0.4456, 0.0765, 0.8355], ["H", "2i", 0.4815, 0.7954, 0.3412]]}}, "notes_on_the_results": {"notes": ["DFT reaches this structure both by itself and after a learned potential has taken the relaxation's first steps. No distortion of lower symmetry was looked for, except any that an order of spins or orbitals brings, so the crystal may be unstable against one.", "The lowest orders that were compared lie within 1 meV per magnetic atom of each other, so in this method the crystal would order only below about 10 K, if at all, unless other pairs of spins couple more strongly.", "Through its 6 O, Cu shares corners with 2 N. Through its 3 O, N2 shares a corner with 1 Cu. That count leaves out C.", "The strongest bonds, judged by their lengths, form separate CuC₆O₁₀N₆H₁₂ groups, and the shortest contact between those is O–H at 1.90 Å. Between atoms other than H it is O–N at 2.91 Å.", "The relaxed crystal is itself among the listed phases, and the Materials Project or the COD lists a sample in its space group.", "The magnetic order is undecided, since the lowest states are too close to rank with confidence.", "The band gap is direct, at the zone-boundary point k = (0, 0, 0.5). Both edges of the gap belong to the minority spin. The valence bands are as high at the zone-boundary point k = (0.5, 0.5, 0.5), to within 0.01 eV. Here k is in the reciprocal axes of the conventional cell."]}, "run_times": {"relaxation_and_ground_state": ["The learned potential PET-MAD, first guess at the structure, which DFT may not use (35 atoms): 30 s on 4 vCPUs (AMD EPYC).", "r²SCAN+rVV10 single point, 15 runs: from 5 s (35 atoms, 3×3×3 k-mesh, light settings) to 15 s (70 atoms, 12 k-points, spin-polarised, light settings) on 16 vCPUs, summing to 2.6 min.", "r²SCAN+rVV10 relaxation, 5 runs (spin-polarised): from 20 s (35 atoms, 144 k-points, 2 steps) to 61 s (70 atoms, 75 k-points, 2 steps) on 16 vCPUs, summing to 3.2 min.", "r²SCAN+rVV10 single point with band energies, 2 runs (35 atoms, 150 k-points, spin-polarised): 28 s (bands at 45 k-points) and 55 s (bands at 145 k-points) on 16 vCPUs (Intel Xeon).", "Together these used 2.0 vCPU-hours."]}}